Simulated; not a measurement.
{"film": "amorphous In–Zn oxide (In:Zn = 1:3)", "defect": "one F in place of an O", "method": "Plane-wave PAW DFT in our DFT code, at the one k-point (¼, ¼, ¼) and at the film's own fixed lattice. r²SCAN found the structures, with the middle of a smooth cutoff at 330 eV in the searches and then at 540 eV. HSE06, DD-PBE0 and HISS are single points at those structures, at 510 eV. DD-PBE0 has 1/ε∞ = 0.252 of exact exchange, by the film's calculated ε∞, and HISS is a double range-separated hybrid. An even number of electrons was relaxed without spin, and then tested for a lower magnetic state in r²SCAN, but not in the hybrids. \"HSE06, relaxed\" is no single point, but has each structure converged again in HSE06. At each charge DFT relaxed starting structures about the site. Where a first round of those gave a form of the wanted sort, with an even number of electrons, a learned potential proposed more. The lowest form of that sort was taken, which needn't be the lowest in the cell. Where hops were searched, it then settled, step by step, into any lower minimum that it reaches with its charge kept, either over less than 0.2 eV or, if that minimum is no hop away, by a way no higher than its lowest hop. The film wasn't annealed about it. At +1 it's the ion F⁻ at the chosen O's site, or within 2.5 Å of it. At −1, r²SCAN searched for a form that traps two further electrons on metals, of which one lies within 4.2 Å of that site or of the ion. Where there is none, or the level (+1/−1) lies over the conduction edge, it's a shallow donor as far as this search shows, and any such trap is at most metastable. Its starts had the ion at or beside its site, so that form and level are for an ion that has had no time to diffuse away. Parting into a neutral vacancy and a distant ion is often lower, and is estimated apart, where both were calculated. That adds the vacancy's formation energy to that of the added ion that is its cell's lowest in r²SCAN, with no interaction or barrier. Charge 0 wasn't searched, since all three traps of one electron that we tested gave it to the band in a larger cell. A formation energy has the Fermi level at the same method's conduction edge, counts F from ½F₂ and O from ½O₂ at rest, and has Kumagai and Oba's correction for a charge's images. A level (q/q′) is the Fermi level at which those charges' lowest forms tie. Unless they say otherwise, levels are counted from the same method's conduction edge in the perfect cell, with its atoms at rest, so a positive one is in the band. The valence edge is that cell's highest filled level, and a level under it means that the holes would rather be in the band. Two charges' forms may lie at different places, and what is calculated from both then includes the energy of that move. A site that has no such form, as one that traps nothing, has no value. Two sites that lead to one form count once. Each quantity is over the sites that have it in all the methods shown, if there are at least four, and a method that lacks over a fifth of its sites isn't shown. Any groups are by the metals about the defect's anion, or for a level or a filling about the O that was taken out.", "film's_making": "The film is modelled by 7 cubic, periodic and stoichiometric cells of 153 atoms, with no surface and no hydrogen of their own. A learned potential cooled each from a melt, at 30 K/ps from 1,900 to 700 K, at no pressure. Most compositions were cooled more slowly, but those like this one then tend to crystallise. 3 more of this film's cells were dropped for beginning to crystallise. r²SCAN relaxed the cells to zero pressure, though a cube keeps a shear stress of about 1 GPa, and aged them: it put a vacancy (neutral, and +2) or a proton at each O, or a hydride beside each metal atom, relaxed, undid that and relaxed again, and kept any form that was over 0.04 eV lower with no O–O or metal–metal bond. A wider search can still find lower ones. A sputtered or ALD film isn't made so, and its structure may differ.", "known_errors": {"levels": "At 30 sites of ten such defects in three compositions, r²SCAN's search was repeated with up to twice the starts and other random shakes. Of their 55 forms, 51 kept their energy within 0.05 eV. The other four differed by 0.3 to 0.5 eV (20 to 35% of r²SCAN's mean gap), two each way, so a search can miss a lower form. The two that fell were among the five traps beside F or Cl, so the level (+1/−1) may well be too high, there by 0.15 eV. In cells four times as large, relaxed again in r²SCAN at the lower cutoff and with no new search, 55 formation energies moved by 0.13 eV, and 39 levels by 0.12 (root mean squares; both about 9% of that gap). Those of charged added O, of two holes and of two trapped electrons moved by up to 0.5. At the same structures, 16 r²SCAN levels differed in VASP by 0.04 eV, and 47 formation energies by 0.08 (root mean squares; 3 and 6% of that gap). From each method's conduction edge, 27 two-electron levels of added O, and of N, F or Cl in an O's place, lay on average 0.60 eV higher in r²SCAN than in the RPA with G₀W₀'s edge, and 0.42 higher in HSE06 (20 and 14% of G₀W₀'s gap). DD-PBE0's and HISS's differed from the RPA's by 2 and 4% of it (root mean squares)."}, "lab_check": {"levels": "No energy or level of this defect in an amorphous film was compared with a measurement, so those and their trends with composition are unchecked. In crystals, the enthalpies of making ZnF₂ and GaF₃ from their metals' oxides and F₂, with O₂ given off, were compared with measured ones, at 298 K and with r²SCAN's harmonic modes. HSE06's were 2.5% off (0.05 eV for each F; a root mean square), within our bar of 0.2 eV, r²SCAN's and DD-PBE0's 3%, and HISS's 6%. In crystalline In₂O₃ and ZnO, r²SCAN's search found no form that traps further electrons. That agrees with measured films of In₂O₃ and (Mg,Zn)O, in which F is a shallow donor, though most of their F gives no carrier. HSE06's gap of amorphous InGaZnO₄ is 21% under measured ones, and DD-PBE0's and HISS's are 8 to 9% over."}, "density_g/cm³": 6.03, "sites": "14 in 7 cells, each an O that was chosen at random, apart from its cell's others", "of_which_had_their_hops_searched,_and_so_could_settle_lower": 14, "mean_gap_eV": {"r²SCAN": 0.94, "HSE06": 2.06, "DD-PBE0": 2.76, "HISS": 2.94, "HSE06, relaxed": 2.1}, "sites_with_a_form_from_r²SCAN's_search,_by_charge": {"+1": 14, "−1": 9}, "sites_with_no_trap_for_further_electrons_at_the_defect_in_r²SCAN,_which_alone_searched_them": 5, "sites_with_both_even_charges,_by_the_stablest_at_the_conduction_edge": {"r²SCAN": {"+1": 9}, "HSE06": {"+1": 9}, "DD-PBE0": {"+1": 9}, "HISS": {"+1": 9}, "HSE06, relaxed": {"+1": 9}}, "the formation energy at charge +1, in eV": {"sites": 14, "mean": {"r²SCAN": -1.42, "HSE06": -1.23, "DD-PBE0": -0.92, "HISS": -0.94, "HSE06, relaxed": -1.2}, "standard_deviation": {"r²SCAN": 0.28, "HSE06": 0.3, "DD-PBE0": 0.31, "HISS": 0.39, "HSE06, relaxed": 0.31}, "least": {"r²SCAN": -1.72, "HSE06": -1.63, "DD-PBE0": -1.32, "HISS": -1.59, "HSE06, relaxed": -1.6}, "most": {"r²SCAN": -0.78, "HSE06": -0.62, "DD-PBE0": -0.31, "HISS": -0.23, "HSE06, relaxed": -0.59}, "note": "At 5 of the 14 sites r²SCAN found no trap for further electrons at the defect."}, "the Fermi level at which the ion at charge +1 would take two electrons and part into a neutral vacancy and a distant ion, from the conduction edge, in eV": {"sites": 11, "mean": {"r²SCAN": 1.03, "HSE06": 0.86, "DD-PBE0": 0.56, "HISS": 0.63, "HSE06, relaxed": 0.84}, "standard_deviation": {"r²SCAN": 0.16, "HSE06": 0.17, "DD-PBE0": 0.17, "HISS": 0.2, "HSE06, relaxed": 0.16}, "least": {"r²SCAN": 0.75, "HSE06": 0.58, "DD-PBE0": 0.27, "HISS": 0.28, "HSE06, relaxed": 0.55}, "most": {"r²SCAN": 1.2, "HSE06": 1.03, "DD-PBE0": 0.72, "HISS": 0.89, "HSE06, relaxed": 1.01}, "note": "Those that have it needn't be typical. At 7 of the 11 the vacancy is shallow in r²SCAN."}, "the energy of filling the same site's vacancy from ½F₂, from charge 0 to +1, with electrons at the conduction edge, in eV": {"sites": 11, "mean": {"r²SCAN": -4.99, "HSE06": -4.63, "DD-PBE0": -4.35, "HISS": -4.83, "HSE06, relaxed": -4.6}, "standard_deviation": {"r²SCAN": 0.3, "HSE06": 0.31, "DD-PBE0": 0.3, "HISS": 0.32, "HSE06, relaxed": 0.31}, "least": {"r²SCAN": -5.48, "HSE06": -5.06, "DD-PBE0": -4.77, "HISS": -5.36, "HSE06, relaxed": -5.04}, "most": {"r²SCAN": -4.39, "HSE06": -3.98, "DD-PBE0": -3.7, "HISS": -4.14, "HSE06, relaxed": -3.96}, "note": "Those that have it needn't be typical."}, "the energy of filling the same site's vacancy from ½F₂, from charge +2 to +1, with electrons at the conduction edge, in eV": {"sites": 11, "mean": {"r²SCAN": -4.2, "HSE06": -4.25, "DD-PBE0": -4.58, "HISS": -5.04, "HSE06, relaxed": -4.25}, "standard_deviation": {"r²SCAN": 0.41, "HSE06": 0.41, "DD-PBE0": 0.41, "HISS": 0.41, "HSE06, relaxed": 0.41}, "least": {"r²SCAN": -4.8, "HSE06": -4.89, "DD-PBE0": -5.21, "HISS": -5.58, "HSE06, relaxed": -4.9}, "most": {"r²SCAN": -3.43, "HSE06": -3.48, "DD-PBE0": -3.81, "HISS": -4.24, "HSE06, relaxed": -3.47}, "note": "Those that have it needn't be typical."}, "the level (+1/−1) from the conduction edge, in eV": {"sites": 9, "mean": {"r²SCAN": 1.5, "HSE06": 1.33, "DD-PBE0": 1.03, "HISS": 1.11, "HSE06, relaxed": 1.3}, "standard_deviation": {"r²SCAN": 0.38, "HSE06": 0.38, "DD-PBE0": 0.38, "HISS": 0.37, "HSE06, relaxed": 0.38}, "least": {"r²SCAN": 0.97, "HSE06": 0.8, "DD-PBE0": 0.5, "HISS": 0.52, "HSE06, relaxed": 0.76}, "most": {"r²SCAN": 2.0, "HSE06": 1.83, "DD-PBE0": 1.52, "HISS": 1.62, "HSE06, relaxed": 1.79}, "note": "It leaves out the 5 at which r²SCAN found no trap. At 9 of the 9 the trap is shallow in r²SCAN, and a larger cell may not hold it."}, "the formation energy at charge −1, in eV": {"sites": 9, "mean": {"r²SCAN": 1.54, "HSE06": 1.39, "DD-PBE0": 1.09, "HISS": 1.24, "HSE06, relaxed": 1.35}, "standard_deviation": {"r²SCAN": 0.8, "HSE06": 0.81, "DD-PBE0": 0.8, "HISS": 0.76, "HSE06, relaxed": 0.8}, "least": {"r²SCAN": 0.52, "HSE06": 0.35, "DD-PBE0": 0.05, "HISS": 0.23, "HSE06, relaxed": 0.31}, "most": {"r²SCAN": 2.8, "HSE06": 2.63, "DD-PBE0": 2.33, "HISS": 2.51, "HSE06, relaxed": 2.58}, "note": "Those that have it needn't be typical. At 5 of the 14 sites r²SCAN found no trap for further electrons at the defect. At 9 of the 9 the trap is shallow in r²SCAN, and a larger cell may not hold it."}}